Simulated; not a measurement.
{"formula": "NpMn2", "space_group": "Fd-3m", "property": "orbital make-up of the electronic states", "method": {"name": "r²SCAN, with Löwdin's projections of the states", "program": "our DFT code", "known_error": "In our tests on 61 crystals, our DFT code and VASP agreed within 0.05 eV on a centre and 1 point on a share nine times in ten, but another choice of orbitals often changes a share by 10 to 60% of itself, and typically moves a centre by 0.1 eV, or by 0.3 for an early metal's d and 0.7 for a metal's p."}, "notes": ["Our DFT code projects the states on free atoms' orbitals, made orthogonal by Löwdin's method, and our own script averages over energy, so counts and shares are approximate.", "A shell's centre is the mean energy of the middle 80% of its filled states, over all its element's atoms, and its marks are the means around their 10% and 90% points. Its count includes its share of the bonds, so a formally empty shell has one too.", "Energies are from the Fermi level, and states are counted down to −12 eV, or −17 for Np 6d. A shell may have gaps between its marks, so its centre is a mean and needn't be a level. Weight in a distant band can pull a mark far out, and the centre too.", "In reality the 5f states of Np are much changed by spin–orbit coupling and by correlation, which are left out, so their figures are only a rough guide.", "Densities of states are of both spins, and are converged to about 5%, except beside narrow peaks and in dips. Those at the Fermi level are averaged over about 0.1 eV, so beside a steep edge they take in its tail.", "The rest of the states lies in shells that aren't named, such as most elements' outer s, or in no orbital, as between the atoms. Most metals' empty p shells aren't projected on, so their neighbours' counts and shares take in part of that weight.", "The d shell of Np is wide enough to take in part of the neighbours' states, so its weight in the filled states and at the Fermi level can be too high.", "The remaining notes are on the crystal's structure and ground state.", "A partly filled 5f shell has several states in r²SCAN, and a calculation can end in one that is up to 0.1 eV per atom above the lowest, with another gap and another ranking of the magnetic orders. In our tests, r²SCAN's volumes for metals with moments on uranium, plutonium or americium ran from 6% too small to 15% too large.", "The ground state's moments on neptunium are the spins alone, without the orbital moments that spin–orbit coupling brings. The real moments on neptunium, and their order, may be quite different, and in many such metals they vanish.", "DFT can miss strong correlation in the 5f bands of neptunium, so the real states at the Fermi level may be quite different.", "r²SCAN can give a metal moments that are too large, or that the real one lacks, and can choose the wrong order.", "r²SCAN's large moments on Mn made several metals' volumes over 5% too large in our tests."], "caution": "The crystal's structure or ground state is in some doubt; see the notes after the results.", "structure": {"origin_choice": 2, "cell": {"a": 7.452}, "sites": [["Np", "8a", 0.125, 0.125, 0.125], ["Mn", "16d", 0.5, 0.5, 0.5]], "relaxed_in": "r²SCAN", "starting_structure": "a calculated one from the Materials Project"}, "values": {"filled_shells": {"Np 6d": {"electrons_per_atom": 3.0, "centre_eV": -2.21, "lower_mark_eV": -4.2, "upper_mark_eV": -0.6}, "Np 5f": {"electrons_per_atom": 4.2, "centre_eV": -0.77, "lower_mark_eV": -1.6, "upper_mark_eV": -0.2}, "Mn 3d": {"electrons_per_atom": 5.7, "centre_eV": -2.29, "lower_mark_eV": -3.8, "upper_mark_eV": -0.8}}, "states_at_the_fermi_level_per_eV_per_atom": 1.01, "mean_states_per_eV_per_atom_in_ranges_from_the_fermi_level": {"−1.5 to 0 eV": 1.83, "−0.3 to 0 eV": 1.63, "0 to 0.3 eV": 0.66, "0 to 1.5 eV": 1.54}, "shares_at_the_fermi_level_percent": {"Np 5f": 46, "Mn 3d": 31, "Np 6d": 11, "the rest": 12}, "states_at_the_fermi_level_per_eV_per_atom_of_its_element": {"Np 6d": 0.33, "Np 5f": 1.4, "Mn 3d": 0.46}}, "ground_state": {"method": "r²SCAN", "program": "our DFT code", "energy_above_hull_meV_per_atom": 41, "magnetic_order": "ferrimagnetic", "kind_of_order_is_decided_in_this_method": false}, "notes_on_the_results": {"notes": ["Within 1.5 eV of the Fermi level the density of states, per eV and atom and averaged over about 0.1 eV, is highest (2.89) at +1.30 eV. It stays above half of that from +0.73 to +1.48 eV. Within 1.5 eV of the Fermi level it is lowest (0.57) at +0.30 eV.", "The remaining notes are on the crystal's structure and ground state.", "The magnetic order is undecided, since the lowest states are too close to rank with confidence."]}, "run_times": {"this_property": ["Our DFT code, r²SCAN single point with density of states (6 atoms, 8×8×8 k-mesh, 15×15×15 k-mesh for the density of states, spin-polarised): 37 s on 4 vCPUs (AMD EPYC)."]}}